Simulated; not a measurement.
{"material": "amorphous Ga₀.₇Y₀.₃O₁.₅ on 4H-SiC", "family": "amorphous insulators on GaN and silicon carbide", "design": {"channel": "4H-SiC", "host": "Ga", "guest": "Y", "share": 0.3, "nitrogen": 0}, "what": "one cell of amorphous Ga₀.₇Y₀.₃O₁.₅", "formula": "Ga32Y14O69", "method": "Quenched from the melt with the learned potential PET-MAD, which also gave the vibrations, and relaxed with its cell in r²SCAN (our DFT code). The gap with vibrations is from one snapshot, so its difference from the gap at rest is noisy. A gap is at Γ. It passes over one filled level for every 20 anions, and up to as many empty ones that are spread over fewer than ten atoms. The optical permittivity is from r²SCAN in VASP.", "check_against_measurements": {"summary": "Barriers for holes were compared with 18 photoemission values from three groups, mostly of simple oxides on GaN. A change of insulator within one group's values was 0.63 eV off, against 1.03 eV for predicting no change, but among the metal oxides alone it was hardly better than predicting no change. Barriers for electrons failed the same check (1.6 eV off, no better than no change), and oxynitrides, the interface's own dipole and the other properties are unchecked.", "properties": {"barrier for holes": {"bar": "missed, with an error in a change of 0.63 eV, where 0.5 was allowed and predicting no change gives 1.03", "least_change_taken_as_resolved": "0.65 eV"}}, "failed": {"barrier for electrons": "an error in a change of 1.63 eV, against a bar of 0.50 and 1.60 for predicting no change"}}, "known_limit": "Against 12 measured cases on GaN and SiC, ten of this method's conduction edges were within about 0.8 eV, as often high as low. MgO's was about 3 eV too low, and that of an oxide of Al and Ti 1.5 eV too high. So a change in the barrier for electrons between insulators was no better than predicting none.", "caveats": ["By our own rule, a cell is partly crystallised if its cations' strongest Bragg peak is over half a perfect crystal's. Glassy ones have 0.15 to 0.4 of it, and some lie between.", "The hybrid's gaps of these glasses can miss those of real films by about 2 eV either way. Silica's is 9.9 eV against a measured 8.9 (Afanas'ev and Stesmans, 2000), and MgO's barriers on GaN are 2.3 eV for holes and 0.1 for electrons, against a measured 1.2 and 2.8 (Supardan and colleagues, 2019)."], "quench_ps": 14.1, "partly_crystallised": false, "density_g_cm3": 5.015, "optical_permittivity_zz": 3.501, "gap_ev": {"r2scan": 3.378, "hse06": 4.477, "dielectric_dependent_pbe0": 5.561, "dielectric_dependent_pbe0_with_vibrations": 5.283}, "cations": {"Ga": {"anions_around": 4.25, "median_bond_angstrom": 1.864}, "Y": {"anions_around": 6.714, "median_bond_angstrom": 2.328}}, "largest_force_left_ev_angstrom": 0.012, "structure_from_learned_potential": {"lattice_angstrom": [[11.538, 0.0, 0.0], [0.0, 11.538, 0.0], [0.0, 0.0, 11.538]], "sites_fractional": [["Y", 0.0598, 0.6656, 0.5154], ["Ga", 0.6842, 0.8745, 0.5941], ["Ga", 0.6041, 0.2405, 0.3557], ["Ga", 0.8679, 0.6137, 0.2813], ["Ga", 0.2664, 0.8614, 0.6498], ["O", 0.3157, 0.4037, 0.1891], ["O", 0.8607, 0.474, 0.3529], ["O", 0.8318, 0.7394, 0.819], ["Ga", 0.0897, 0.767, 0.8112], ["Y", 0.3436, 0.9041, 0.0031], ["O", 0.7008, 0.7143, 0.6002], ["O", 0.2237, 0.2278, 0.4472], ["Ga", 0.2181, 0.1127, 0.8919], ["O", 0.7491, 0.5132, 0.7551], ["O", 0.0341, 0.9046, 0.7572], ["O", 0.8099, 0.8233, 0.033], ["O", 0.9783, 0.1959, 0.2929], ["O", 0.9815, 0.3077, 0.4914], ["O", 0.5055, 0.2313, 0.4889], ["Ga", 0.356, 0.6726, 0.8462], ["O", 0.9828, 0.718, 0.3351], ["Ga", 0.7834, 0.1003, 0.7083], ["Ga", 0.9652, 0.8893, 0.3677], ["Ga", 0.4945, 0.6203, 0.0392], ["O", 0.6101, 0.9033, 0.7299], ["O", 0.4763, 0.133, 0.7145], ["Y", 0.5906, 0.0647, 0.0884], ["O", 0.3272, 0.0061, 0.8394], ["O", 0.4319, 0.7419, 0.3987], ["Ga", 0.7106, 0.7633, 0.152], ["O", 0.947, 0.1129, 0.6437], ["Ga", 0.0769, 0.0441, 0.1413], ["Ga", 0.8703, 0.2383, 0.0776], ["O", 0.5454, 0.213, 0.968], ["O", 0.1651, 0.3003, 0.6608], ["O", 0.899, 0.5784, 0.5706], ["O", 0.5927, 0.0945, 0.293], ["Y", 0.9563, 0.9809, 0.9129], ["O", 0.7464, 0.2689, 0.4177], ["Y", 0.1287, 0.4728, 0.7542], ["O", 0.7319, 0.2452, 0.6599], ["Ga", 0.6695, 0.9594, 0.3262], ["O", 0.9304, 0.543, 0.9205], ["Ga", 0.3565, 0.7141, 0.2625], ["Ga", 0.8945, 0.6952, 0.9716], ["O", 0.1975, 0.0012, 0.6144], ["O", 0.3095, 0.2462, 0.9015], ["O", 0.5048, 0.3525, 0.7393], ["O", 0.4624, 0.6086, 0.2009], ["Ga", 0.1407, 0.3569, 0.5033], ["Ga", 0.1149, 0.1486, 0.3653], ["O", 0.5266, 0.9414, 0.9374], ["O", 0.2981, 0.5279, 0.8291], ["O", 0.2558, 0.7884, 0.7966], ["O", 0.0333, 0.9095, 0.217], ["O", 0.8248, 0.9672, 0.3487], ["Ga", 0.0347, 0.2273, 0.7169], ["Y", 0.3462, 0.1254, 0.5558], ["O", 0.412, 0.9236, 0.619], ["O", 0.1049, 0.4192, 0.3457], ["O", 0.6314, 0.4552, 0.5544], ["O", 0.1931, 0.508, 0.5517], ["O", 0.9481, 0.3663, 0.7299], ["O", 0.2389, 0.7422, 0.5458], ["O", 0.4196, 0.5114, 0.4131], ["Y", 0.5874, 0.6218, 0.4556], ["O", 0.3662, 0.0029, 0.4014], ["O", 0.7241, 0.6823, 0.2905], ["Ga", 0.8227, 0.6483, 0.689], ["Ga", 0.5868, 0.2977, 0.6084], ["Ga", 0.443, 0.4552, 0.2681], ["O", 0.7989, 0.3325, 0.9565], ["O", 0.4087, 0.0347, 0.1249], ["O", 0.3593, 0.7072, 0.0067], ["O", 0.9569, 0.1076, 0.0595], ["O", 0.1116, 0.3965, 0.9302], ["O", 0.5161, 0.6803, 0.8431], ["Ga", 0.9595, 0.3557, 0.3087], ["Ga", 0.323, 0.0001, 0.2498], ["Ga", 0.4451, 0.8819, 0.4675], ["Y", 0.0931, 0.7351, 0.1672], ["O", 0.6047, 0.8805, 0.4523], ["O", 0.146, 0.5451, 0.1032], ["O", 0.9255, 0.628, 0.1285], ["Y", 0.662, 0.8112, 0.8875], ["O", 0.9846, 0.8415, 0.5266], ["O", 0.7266, 0.2015, 0.1311], ["O", 0.2869, 0.8444, 0.1972], ["O", 0.9487, 0.367, 0.1403], ["O", 0.2189, 0.6413, 0.3037], ["O", 0.7655, 0.0078, 0.5784], ["O", 0.039, 0.0293, 0.4397], ["Ga", 0.1979, 0.4927, 0.2465], ["Ga", 0.4582, 0.2345, 0.8382], ["Ga", 0.8501, 0.4249, 0.8417], ["Y", 0.5564, 0.5312, 0.73], ["O", 0.1678, 0.0043, 0.0101], ["O", 0.6287, 0.8937, 0.1861], ["O", 0.063, 0.6467, 0.7179], ["O", 0.7928, 0.0362, 0.8493], ["O", 0.4568, 0.628, 0.6052], ["O", 0.5628, 0.3552, 0.2455], ["O", 0.0711, 0.1368, 0.8415], ["Ga", 0.3268, 0.6025, 0.5164], ["Ga", 0.0384, 0.9727, 0.6065], ["O", 0.6423, 0.6748, 0.0374], ["O", 0.1941, 0.0953, 0.2374], ["Ga", 0.4794, 0.9842, 0.775], ["Y", 0.2899, 0.4173, 0.9923], ["Ga", 0.0162, 0.4724, 0.0389], ["Y", 0.8659, 0.1302, 0.4527], ["Y", 0.6316, 0.3502, 0.0553], ["Y", 0.8242, 0.4043, 0.5505], ["O", 0.0426, 0.7731, 0.9657], ["O", 0.4871, 0.4673, 0.9948]]}, "structure_after_r2scan": {"lattice_angstrom": [[11.579, -0.024, 0.153], [-0.024, 11.333, 0.258], [0.153, 0.258, 11.563]], "sites_fractional": [["Y", 0.0654, 0.6609, 0.5179], ["Ga", 0.6708, 0.8682, 0.5933], ["Ga", 0.6074, 0.2407, 0.3585], ["Ga", 0.8689, 0.6184, 0.2901], ["Ga", 0.2668, 0.8647, 0.6488], ["O", 0.3176, 0.4037, 0.1998], ["O", 0.8596, 0.4724, 0.3601], ["O", 0.8308, 0.736, 0.8198], ["Ga", 0.0943, 0.7523, 0.8118], ["Y", 0.3423, 0.9116, 0.0028], ["O", 0.6958, 0.7067, 0.6078], ["O", 0.2246, 0.23, 0.433], ["Ga", 0.2129, 0.1178, 0.8784], ["O", 0.7569, 0.5062, 0.7538], ["O", 0.0356, 0.8921, 0.7573], ["O", 0.8184, 0.8305, 0.0297], ["O", 0.9738, 0.201, 0.3013], ["O", 0.99, 0.2905, 0.522], ["O", 0.5058, 0.2367, 0.4913], ["Ga", 0.3595, 0.6736, 0.8512], ["O", 0.9861, 0.7161, 0.3399], ["Ga", 0.7738, 0.0908, 0.7085], ["Ga", 0.9652, 0.8859, 0.37], ["Ga", 0.4984, 0.6286, 0.035], ["O", 0.5969, 0.8954, 0.7291], ["O", 0.4825, 0.1436, 0.715], ["Y", 0.5857, 0.0693, 0.09], ["O", 0.3235, 0.0085, 0.8305], ["O", 0.422, 0.7453, 0.3965], ["Ga", 0.7172, 0.7661, 0.151], ["O", 0.9366, 0.0947, 0.6477], ["Ga", 0.0756, 0.0443, 0.1341], ["Ga", 0.8655, 0.2341, 0.0747], ["O", 0.5454, 0.2239, 0.9697], ["O", 0.1817, 0.2841, 0.6534], ["O", 0.9009, 0.5808, 0.5698], ["O", 0.5892, 0.0929, 0.3004], ["Y", 0.9576, 0.9776, 0.9067], ["O", 0.7498, 0.2673, 0.418], ["Y", 0.1498, 0.4551, 0.7543], ["O", 0.7305, 0.2429, 0.6632], ["Ga", 0.6716, 0.9577, 0.3258], ["O", 0.9262, 0.5395, 0.9308], ["Ga", 0.3547, 0.718, 0.259], ["Ga", 0.8941, 0.6939, 0.9743], ["O", 0.1924, 0.0035, 0.6113], ["O", 0.3096, 0.2482, 0.8983], ["O", 0.5083, 0.3649, 0.7399], ["O", 0.4643, 0.6164, 0.1996], ["Ga", 0.1444, 0.3546, 0.4997], ["Ga", 0.1133, 0.1498, 0.3611], ["O", 0.5245, 0.9509, 0.9369], ["O", 0.3036, 0.5261, 0.8383], ["O", 0.2576, 0.7852, 0.7946], ["O", 0.031, 0.9089, 0.2161], ["O", 0.8244, 0.9635, 0.3538], ["Ga", 0.0306, 0.223, 0.69], ["Y", 0.3392, 0.135, 0.556], ["O", 0.4098, 0.9347, 0.6115], ["O", 0.0926, 0.4201, 0.3485], ["O", 0.6375, 0.4586, 0.5519], ["O", 0.1995, 0.505, 0.5468], ["O", 0.9628, 0.3678, 0.733], ["O", 0.2388, 0.746, 0.5476], ["O", 0.426, 0.5129, 0.4151], ["Y", 0.5883, 0.6267, 0.4505], ["O", 0.3568, 0.0105, 0.397], ["O", 0.7244, 0.6852, 0.295], ["Ga", 0.8268, 0.6494, 0.6896], ["Ga", 0.5849, 0.2982, 0.6118], ["Ga", 0.4464, 0.4591, 0.27], ["O", 0.7997, 0.3235, 0.9509], ["O", 0.4046, 0.0432, 0.1222], ["O", 0.3575, 0.7126, 0.0091], ["O", 0.9541, 0.1056, 0.0543], ["O", 0.1189, 0.3898, 0.9368], ["O", 0.5198, 0.6792, 0.8532], ["Ga", 0.9507, 0.3595, 0.2983], ["Ga", 0.3152, 0.0072, 0.2473], ["Ga", 0.4389, 0.8879, 0.4613], ["Y", 0.0925, 0.7352, 0.1648], ["O", 0.5991, 0.868, 0.4497], ["O", 0.1436, 0.5418, 0.1066], ["O", 0.921, 0.6354, 0.1359], ["Y", 0.671, 0.8281, 0.8899], ["O", 0.9788, 0.8339, 0.5313], ["O", 0.7219, 0.2009, 0.1341], ["O", 0.2823, 0.8505, 0.1953], ["O", 0.9387, 0.3664, 0.1367], ["O", 0.2177, 0.6404, 0.3023], ["O", 0.7464, 0.0079, 0.5774], ["O", 0.0386, 0.0249, 0.4378], ["Ga", 0.1968, 0.491, 0.2506], ["Ga", 0.4611, 0.2414, 0.8394], ["Ga", 0.8615, 0.4232, 0.8412], ["Y", 0.5681, 0.5448, 0.726], ["O", 0.1654, 0.0064, 0.0037], ["O", 0.6352, 0.8973, 0.1853], ["O", 0.0708, 0.6293, 0.723], ["O", 0.7829, 0.0134, 0.8479], ["O", 0.4575, 0.6337, 0.6041], ["O", 0.5674, 0.3597, 0.2459], ["O", 0.0678, 0.1355, 0.8261], ["Ga", 0.3322, 0.6091, 0.5131], ["Ga", 0.0363, 0.9633, 0.6062], ["O", 0.6482, 0.6812, 0.0395], ["O", 0.1866, 0.1034, 0.2276], ["Ga", 0.4769, 0.9893, 0.7726], ["Y", 0.2961, 0.4117, 0.0018], ["Ga", 0.0227, 0.4677, 0.0365], ["Y", 0.8633, 0.1242, 0.4575], ["Y", 0.6352, 0.3582, 0.055], ["Y", 0.826, 0.4039, 0.5558], ["O", 0.0452, 0.7663, 0.9655], ["O", 0.4865, 0.4704, 0.0061]]}, "run_times": ["r²SCAN and HSE06 on the channel's crystal in our DFT code (8 atoms): 8 s on 16 vCPUs (Intel Xeon).", "melt, quench and vibrations of the glass with PET-MAD, 6 runs (115 atoms): 2,493 to 2,581 s each on 4 vCPUs (AMD EPYC).", "r²SCAN relaxation of the glass in our DFT code, 6 runs (115 atoms): 159 to 598 s each on 16 vCPUs (AMD EPYC, Intel Xeon).", "levels of the glass in our DFT code, once with HSE06 and twice with dielectric-dependent PBE0, 6 runs (115 atoms): 374 to 650 s each on 16 vCPUs (AMD EPYC).", "melt and quench of the insulator on the channel with PET-MAD, 10 runs (290 atoms): 979 to 1,820 s each on 16 vCPUs (AMD EPYC, Intel Xeon).", "r²SCAN relaxation of the stack in our DFT code, 10 runs (386 atoms): 219 to 975 s each on 16 vCPUs (Intel Xeon)."]}